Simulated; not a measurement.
{"formula": "SrAu6Al3", "space_group": "P1", "property": "electric field gradients and quadrupole couplings", "method": {"name": "r²SCAN", "program": "dft", "known_error": "These runs use's own PAW data, which differ from the ground state's."}, "notes": ["The gradients are for atoms at rest. Vzz is the tensor's principal value of largest size. A coupling is the size of eQVzz/h, for the isotope's tabulated quadrupole moment Q (Stone, IAEA, INDC(NDS)-0833, 2021). A site's number counts its element's sites in the structure's order.", "Spin–orbit coupling is left out, which can move the gradients at and beside Au. In our tests it moved some heavy elements' by next to nothing, and Bi's in Bi₂Se₃ by over half."], "caution": "Some of these results are doubtful; see the notes after them.", "structure": {"cell": {"a": 6.078, "b": 6.161, "c": 6.179, "alpha": 70.83, "beta": 74.22, "gamma": 70.31}, "sites": [["Sr", "1a", 0, 0, 0], ["Au", "1a", 0.467, 0.2589, 0.8136], ["Au", "1a", 0.4762, 0.9765, 0.2821], ["Au", "1a", 0.522, 0.5679, 0.0687], ["Au", "1a", 0.7819, 0.5231, 0.4574], ["Au", "1a", 0.9801, 0.5579, 0.8244], ["Au", "1a", 0.9868, 0.0359, 0.4969], ["Al", "1a", 0.1744, 0.3841, 0.1918], ["Al", "1a", 0.3056, 0.6102, 0.4741], ["Al", "1a", 0.6108, 0.8867, 0.6687]], "relaxed_in": "r²SCAN", "starting_structure": "a calculated one from the Alexandria database"}, "values": {"sites": {"Sr": {"Vzz_1e21_V_per_m2": 2.17, "asymmetry": 0.87, "isotope": "87Sr", "quadrupole_coupling_size_MHz": 16.0, "highest_NQR_line_MHz": 2.5}, "Au1": {"Vzz_1e21_V_per_m2": 11.2, "asymmetry": 0.94, "Vzz_axis": "at 51° to its shortest bond (to Al)", "isotope": "197Au", "quadrupole_coupling_size_MHz": 149, "highest_NQR_line_MHz": 84.6}, "Au2": {"Vzz_1e21_V_per_m2": -22.5, "asymmetry": 0.63, "Vzz_axis": "at 30° to its shortest bond (to Al)", "isotope": "197Au", "quadrupole_coupling_size_MHz": 297, "highest_NQR_line_MHz": 158}, "Au3": {"Vzz_1e21_V_per_m2": -24.6, "asymmetry": 0.59, "Vzz_axis": "at 34° to its shortest bond (to Al)", "isotope": "197Au", "quadrupole_coupling_size_MHz": 325, "highest_NQR_line_MHz": 172}, "Au4": {"Vzz_1e21_V_per_m2": -16.4, "asymmetry": 0.29, "Vzz_axis": "at 50° to its shortest bond (to Al)", "isotope": "197Au", "quadrupole_coupling_size_MHz": 217, "highest_NQR_line_MHz": 110}, "Au5": {"Vzz_1e21_V_per_m2": 21.5, "asymmetry": 0.7, "Vzz_axis": "at 82° to its shortest bond (to Al)", "isotope": "197Au", "quadrupole_coupling_size_MHz": 285, "highest_NQR_line_MHz": 154}, "Au6": {"Vzz_1e21_V_per_m2": 42.1, "asymmetry": 0.29, "Vzz_axis": "at 76° to its shortest bond (to Al)", "isotope": "197Au", "quadrupole_coupling_size_MHz": 557, "highest_NQR_line_MHz": 282}, "Al1": {"Vzz_1e21_V_per_m2": -1.45, "asymmetry": 0.55, "isotope": "27Al", "quadrupole_coupling_size_MHz": 5.15, "highest_NQR_line_MHz": 1.47}, "Al2": {"Vzz_1e21_V_per_m2": -2.43, "asymmetry": 1.0, "isotope": "27Al", "quadrupole_coupling_size_MHz": 8.61, "highest_NQR_line_MHz": 2.28}, "Al3": {"Vzz_1e21_V_per_m2": 1.46, "asymmetry": 0.47, "isotope": "27Al", "quadrupole_coupling_size_MHz": 5.17, "highest_NQR_line_MHz": 1.49}}}, "ground_state": {"method": "r²SCAN", "program": "dft", "energy_above_hull_meV_per_atom": 74, "magnetic_order": "none"}, "notes_on_the_results": {"notes": ["By Löwdin's projections in the DFT code, Au2's d orbitals hold 9.65 electrons, and dxy + dx²−y² − (dxz + dyz)/2 − dz² is +0.05, with z along the axis of Vzz; Au3's d orbitals hold 9.66 electrons, and dxy + dx²−y² − (dxz + dyz)/2 − dz² is +0.08, with z along the axis of Vzz; Au6's d orbitals hold 9.66 electrons, and dxy + dx²−y² − (dxz + dyz)/2 − dz² is −0.06, with z along the axis of Vzz. These counts move charge from anions to cations, so they compare only between sites with like neighbours, and to about 0.03 electron. A positive imbalance makes Vzz more positive, but uneven p orbitals, which aren't counted, often outweigh it.", "The gradient at Au1, Au2, Au3, Au4, Au5 and Au6 is less sure than the known error says. Those of linear gold(I) were 11 to 38% too small, and those of square-planar gold(III) up to 1.9 mm/s off, most of all where the measured one is near zero.", "At Sr, Al1, Al2 and Al3, a coarser mesh of k-points may change the gradient by up to a quarter, or by 0.04 × 10²¹ V/m² where it is small.", "Where the asymmetry is near 1, Vzz's sign and axis say little."]}, "run_times": {"this_property": ["r²SCAN single point with electric field gradients (10 atoms, 2,112 k-points): 1.7 min on 16 vCPUs (Intel Xeon).", "r²SCAN single point with electric field gradients on a coarser k-mesh as a check (10 atoms, 972 k-points): 1.7 min on 16 vCPUs (Intel Xeon).", "r²SCAN single point (10 atoms, 441 k-points): 46 s on 16 vCPUs (AMD EPYC).", "Together these used 67 vCPU-minutes."]}}